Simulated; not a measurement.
{"property": "adsorption energy", "adsorbate": "phenol", "adsorbate_name": "phenol", "adsorbate_formula": "C6H6O", "surface": "a free monolayer of MoS₂", "series": ["Adsorption of water and the alcohols, ROH, on a free monolayer of MoS₂, changing the group R", "Adsorption of substituted benzenes on a free monolayer of MoS₂, changing the substituent"], "definition": "The energy of the slab with one adsorbate, less those of the relaxed clean slab and the free adsorbate, so that a negative one means binding. It has no zero-point, thermal or spin–orbit term.", "method": "Plane-wave PAW DFT, with a dipole correction and Gaussian smearing of 0.01 eV, extrapolated to none. r²SCAN+rVV10 relaxed the slabs at a cutoff of 570 eV with a shifted 2×2 mesh. rev-vdW-DF2, RPBE-D3, HSE06-D3 and ωB97M-V are self-consistent single points on those structures, at 510 eV (570 for ωB97M-V). D3 is the dftd3 library's, with zero damping for RPBE and Becke–Johnson damping for HSE06. The free adsorbate is in a box, at Γ, relaxed from a conformer that the learned potential OrbMol chose. The DFT code's cutoffs are the middle of a smooth edge, and its single points have its search for lower electronic states. The slab's runs have no spin, and that with the adsorbate was tested for a magnetic state.", "slab": "The sheet has the bulk crystal's lattice, and one atom is held so that it can't drift. Its cell has 32 S and 16 Mo, and one adsorbate on one side, which is 0.72 per nm².", "search": "The learned potential PET-MAD with D3 and another learned potential proposed poses from 240 starts and 48 further moves. DFT took a few steps in 10 trials, and went on to relax 4. The search was for the whole molecule, and didn't look for its reactions, whose products may lie much lower. Starts were put in contact, so a barrier may lie between the gas and a structure here.", "known_errors": "Against 9 measured energies of hydrocarbons, N₂ and CO on graphite or graphene, r²SCAN+rVV10 passed our check. It missed them by 0.01 eV on average (3% of their mean), and changes between like cases by 0.02 eV (7%). The other methods' errors in the energies were 6% in rev-vdW-DF2 and 6% in RPBE-D3. No other layered crystal was checked, so this case counts as unchecked. In 76 adsorptions of molecules on silicon and, less often, its oxide and nitride, mostly weak ones, the mean differences from our values corrected to CCSD(T) were 8% (0.05 eV) for r²SCAN+rVV10, 10% for rev-vdW-DF2, 12% for ωB97M-V, 15% for RPBE-D3 and 17% for HSE06-D3. In 70 random cases, two searches that were at least as thorough as this one differed by over 0.05 eV in five (by up to 1.2 eV, or about 50%), and in a sixth only one of them found a minimum with the molecule whole. So a lower structure is missed in a few per cent or more. In 25 cases, 1.3 to 2 times the area moved the energy by 0.02 eV on average (1%), and 0.19 at most. In 27 cases on nine crystalline faces, a slab half as thick again moved it by 0.01 eV on average (1%) and 0.08 at most, but on rutile TiO₂(110) the thickness moved it by up to 0.3 eV (12%).", "adsorption_energy_eV": {"r²SCAN+rVV10": -0.58, "rev-vdW-DF2": -0.55, "RPBE-D3": -0.6, "HSE06-D3": -0.77, "ωB97M-V": -0.7}, "agreement": "The 5 functionals agree on the sign. They span 0.22 eV, or 38% of r²SCAN+rVV10's value.", "log10_of_the_desorption_rate_per_s": {"about": "Only an estimate, which takes the binding energy for the barrier. Its prefactor of 1e16 per second is assumed, and could be off by two or three powers of ten. Each 0.1 eV of error in the energy is about another, and r²SCAN+rVV10 mostly binds too strongly, so the true rate is probably higher, and may lie outside the range. A reaction may come first.", "150 °C": {"r²SCAN+rVV10": 9, "range_over_the_functionals": [7, 9]}, "300 °C": {"r²SCAN+rVV10": 11, "range_over_the_functionals": [9, 11]}}, "in_r²SCAN+rVV10": {"geometry": {"about": "A bond here is a distance within 0.4 Å of the sum of two covalent radii, or 0.3 Å with H.", "binding": "No atom of it is within bonding distance of the surface, and it has no ordinary hydrogen bond.", "pair_that_comes_nearest_to_a_bond_ang": {"adsorbate C to surface S": 3.42}, "height_of_its_lowest_O_over_the_outermost_S_ang": 3.03, "largest_move_in_the_slab_but_for_H_ang": {"S": 0.01}, "shortest_distance_to_its_periodic_images_ang": 7.49}, "parts_of_the_energy_eV": {"straining_the_slab": 0.0, "straining_the_adsorbate": 0.0, "joining_the_two_in_those_shapes": -0.58}, "rVV10's_term_within_the_whole_eV": -0.39, "bader_charges_e": {"net_on_the_adsorbate's_atoms": 0.04}, "dipole_of_the_free_adsorbate_debye": 1.26, "shift_of_the_vacuum_level_on_adsorption_eV": -0.11, "structure": {"about": "In Å, from the slab's nearest atom, with z along the outward normal.", "cell_ang": [[12.693, 0.0, 0.0], [-6.346, 10.992, 0.0], [0.0, 0.0, 24.0]], "adsorbate": ["O -0.89 -1.30 3.03", "C 0.31 -1.94 3.08", "C 0.29 -3.34 3.13", "C 1.49 -4.03 3.18", "C 2.71 -3.36 3.17", "C 2.72 -1.97 3.12", "C 1.53 -1.26 3.07", "H -0.74 -0.36 2.91", "H -0.66 -3.85 3.13", "H 1.47 -5.12 3.21", "H 3.64 -3.91 3.20", "H 3.66 -1.43 3.11", "H 1.54 -0.17 3.03"], "nearest_atoms_of_the_slab": ["S 0.00 0.00 0.00", "S 1.58 -2.75 -0.01", "S -1.59 -2.75 0.00", "S 3.17 0.00 0.00", "S 4.75 -2.74 0.00", "S 0.00 -5.49 0.00", "S 3.17 -5.49 0.01", "S -3.17 0.00 0.01", "S 1.59 2.75 0.01", "S -3.17 -5.49 0.01"]}}, "orbital_levels_from_the_vacuum_eV": {"about": "A thin slab's edges differ from a thick crystal's, and may be those of either face. An empty level within 1.2 eV of the vacuum is left out.", "r²SCAN+rVV10": {"clean_slab_over_the_whole_zone": {"highest_filled": -6.16, "lowest_empty": -4.4}, "free_adsorbate": {"highest_filled": -5.7}, "clean_slab_on_the_mesh": {"highest_filled": -6.19, "lowest_empty": -4.34}, "with_the_adsorbate_on_the_mesh": {"highest_filled": -5.95, "lowest_empty": -4.22, "shares_of_those_on_the_adsorbate": [0.9, 0.0]}}, "HSE06": {"clean_slab_over_the_whole_zone": {"highest_filled": -6.38, "lowest_empty": -4.23}, "free_adsorbate": {"highest_filled": -6.21}, "clean_slab_on_the_mesh": {"highest_filled": -6.44, "lowest_empty": -4.16}, "with_the_adsorbate_on_the_mesh": {"highest_filled": -6.33, "lowest_empty": -4.08, "shares_of_those_on_the_adsorbate": [0.22, 0.0]}}}, "runs_below": "They are those on the slab with its adsorbate, and any that ran out of memory. The references' had like inputs, and are left out with their warnings. The first steps were stopped after six on purpose, which the DFT code can call a failure.", "run_times": ["relaxations with a learned potential, and not DFT (61 atoms): 22 s on one shared H100.", "search for poses with the learned potential PET-MAD-S 1.6.0 and D3 (61 atoms): 622 s on 16 vCPUs (AMD EPYC).", "r²SCAN+rVV10 first steps from several poses in the DFT code, 3 runs (61 atoms): 378 to 916 s each on 8 vCPUs (AMD EPYC, Intel Xeon).", "r²SCAN+rVV10 relaxation, 4 runs (61 atoms): 40 to 888 s each on 8 vCPUs (AMD EPYC, Intel Xeon).", "r²SCAN+rVV10 single point, 2 runs (61 atoms): 557 to 1,049 s each on 8 vCPUs (AMD EPYC, Intel Xeon).", "rev-vdW-DF2 and RPBE single points (61 atoms): 48 s on 8 vCPUs (AMD EPYC).", "HSE06 single point (61 atoms): 678 s on 8 vCPUs (AMD EPYC).", "run in the DFT code that needed more memory: 942 s on 8 vCPUs (AMD EPYC).", "ωB97M-V single point (61 atoms): 1,628 s on 16 vCPUs (AMD EPYC)."]}